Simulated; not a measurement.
{"formula": "Ba2CaCu2MoO8", "space_group": "P4/mmm", "property": "Bader charges", "method": {"name": "r²SCAN+U (U = 3 eV on Cu and 2.7 eV on Mo), with Bader's analysis of the density", "program": "our DFT code", "known_error": "In our tests on over 100 crystals, our DFT code's and VASP's mean charges of an element differed by 0.01 e in the median, and by about 0.3 e at most, in perchlorates, where our DFT code's match a calculation with all the electrons."}, "notes": ["Sites are numbered by element in the order of the structure's list, and are given only where an element's atoms differ by 0.05 e or more.", "A Bader charge is not an oxidation state: in a salt it's usually smaller, and in an alloy it also counts how the atoms share the space.", "Our own script averages the atoms' charges, and gives any maximum of the density on a bond between two like atoms of a non-metal or metalloid to those atoms.", "Electrons between the atoms, as in an electride, count as an atom's unless the density has a maximum there.", "The remaining notes are on the crystal's structure and ground state.", "r²SCAN+U can choose the wrong magnetic order, or give one to a crystal that really has none."], "caution": "The crystal's structure or ground state is in some doubt; see the notes after the results.", "values": {"mean_charges_e": {"Ba": 1.59, "Ca": 1.58, "Cu": 1.07, "Mo": 2.86, "O": -1.22}, "charges_of_unlike_sites_e": {"O1": -1.17, "O2": -1.19, "O3": -1.26}, "mean_basin_volumes_Å3": {"Ba": 21.9, "Ca": 11.1, "Cu": 10.3, "Mo": 8.4, "O": 12.5}}, "structure": {"cell": {"a": 3.892, "c": 12.158}, "sites": [["Ba", "2g", 0, 0, 0.287], ["Ca", "1a", 0, 0, 0], ["Cu", "2h", 0.5, 0.5, 0.1248], ["Mo", "1d", 0.5, 0.5, 0.5], ["O", "2e", 0, 0.5, 0.5], ["O", "2h", 0.5, 0.5, 0.3467], ["O", "4i", 0, 0.5, 0.1273]], "relaxed_in": "r²SCAN+U (U = 3 eV on Cu and 2.7 eV on Mo)", "starting_structure": "a calculated one from the Materials Project"}, "ground_state": {"method": "r²SCAN+U", "program": "our DFT code", "energy_above_hull_meV_per_atom": 90, "magnetic_order": "ferrimagnetic", "kind_of_order_is_decided_in_this_method": false}, "notes_on_the_results": {"notes": ["The remaining notes are on the crystal's structure and ground state.", "The crystal comes out as a metal with its U, which suits insulators: a U favours moments, and an order of charges or orbitals that would open a gap can be missed."]}, "run_times": {"this_property": ["Our DFT code, r²SCAN+U single point with Bader charges (28 atoms, 243 k-points, spin-polarised): 99 s on 16 vCPUs (AMD EPYC)."]}}